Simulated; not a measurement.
{"formula": "HfTiGe", "space_group": "I4/mmm", "property": "magnetic moments under pressure", "method": {"name": "r²SCAN, from cells of slightly less and more volume with the shape and atoms relaxed, at 0 K", "program": "dft", "known_error": "In our tests of r²SCAN on three strongly magnetic metals, the net moment's fall with pressure was within 12% of the measured one in two of them, but three times too small in YFe₂, and in 29 crystals whose d ln m/d ln V was 1 or more, another meta-GGA found no magnetic order in half, and typically differed by a factor of two in the rest."}, "notes": ["The values leave out spin–orbit coupling.", "The remaining notes are on the crystal's structure and ground state.", "r²SCAN can give a metal moments that are too large, or that the real one lacks, and can choose the wrong order."], "values": {"log_moment_slope_with_log_volume": 2.49, "hydrostatic_bulk_modulus_GPa": 135}, "structure": {"cell": {"a": 3.805, "c": 14.711}, "sites": [["Hf", "4e", 0, 0, 0.1787], ["Ti", "4c", 0, 0.5, 0], ["Ge", "4e", 0, 0, 0.3679]], "relaxed_in": "r²SCAN", "starting_structure": "a calculated one from the Alexandria database"}, "ground_state": {"method": "r²SCAN", "program": "dft", "energy_above_hull_meV_per_atom": 7, "magnetic_order": "antiferromagnetic"}, "notes_on_the_results": {"notes": ["With 2% less and more volume (steps of 0.02 in ln V), and the shape and atoms relaxed, in the same magnetic order, the pressure changes by +2.79 and −2.62 GPa, which is a bulk modulus of 135 GPa. Each 1% of volume changes a by 0.38% and c by 0.24%.", "The integral of the spin density's size, which is 0.33 μB per atom, changes by −5.82% when squeezed and by +4.14% when stretched, so d ln m/d ln V is 2.49.", "The remaining notes are on the crystal's structure and ground state.", "The crystal lies 7 meV per atom above another structure of this formula, one from OQMD in space group P-62m."]}, "run_times": {"this_property": ["r²SCAN relaxation in a fixed cell, 7 runs (12 atoms, 400 k-points, spin-polarised): from 14 s (2 steps) to 29 s (3 steps) on 16 vCPUs (AMD EPYC), summing to 2.5 min."]}}